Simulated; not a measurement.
{"formula": "Cu4AuZn5", "space_group": "P4/mmm", "property": "electric field gradients and quadrupole couplings", "method": {"name": "r²SCAN", "program": "dft", "known_error": "In our tests on 74 crystals, 83 quadrupole couplings of various elements lay typically 10% from the measured ones, and within 25% four times in five, though small ones can be far off."}, "notes": ["Spin–orbit coupling is left out, which can move the gradients at and beside Au. In our tests it moved some heavy elements' by next to nothing, and Bi's in Bi₂Se₃ by over half."], "caution": "Some of these results are doubtful; see the notes after them.", "values": {"sites": null}, "structure": {"cell": {"a": 2.984, "c": 14.695}, "sites": [["Cu", "2g", 0, 0, 0.2139], ["Cu", "2g", 0, 0, 0.4043], ["Au", "1a", 0, 0, 0], ["Zn", "1d", 0.5, 0.5, 0.5], ["Zn", "2h", 0.5, 0.5, 0.1177], ["Zn", "2h", 0.5, 0.5, 0.3084]], "relaxed_in": "r²SCAN", "starting_structure": "a calculated one from the Alexandria database"}, "ground_state": {"method": "r²SCAN", "program": "dft", "energy_above_hull_meV_per_atom": 9, "magnetic_order": "none"}, "notes_on_the_results": {"notes": ["The gradients are for atoms at rest. Vzz is the tensor's principal value of largest size, in 10²¹ V/m², and η its asymmetry. C_Q is the size of eQVzz/h, for ¹⁹⁷Au, which has spin 3/2 and Q = +547 mb (Stone, IAEA, INDC(NDS)-0833, 2021). A site's number counts its element's sites in the structure's order. None is given as a value, since a gradient at Au didn't settle.", "The gradient at Au didn't settle, since its Vzz of about +0.54 changes by 0.37 on a coarser mesh of k-points.", "Vzz at other sites: Cu1 +0.01, Cu2 −0.96, Zn1 −0.21, Zn2 −0.51, Zn3 −0.26. Vzz at Zn1 is unsure, since it changes much with the k-points.", "At another element's site that isn't called unsure, a coarser mesh of k-points may change the gradient by up to a quarter, or by 0.04 × 10²¹ V/m² where it is small."]}, "run_times": {"this_property": ["r²SCAN single point with electric field gradients (10 atoms, 2,888 k-points, 800 eV cutoff): 56 s on 16 vCPUs (AMD EPYC).", "r²SCAN single point with electric field gradients (10 atoms, 1,350 k-points, 800 eV cutoff): 2.0 min on 4 vCPUs (AMD EPYC).", "Together these used 23 vCPU-minutes."]}}